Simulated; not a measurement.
{"formula": "KNpSnBr6", "space_group": "P-31c", "property": "magnetic ground state among collinear orders", "method": {"name": "r²SCAN+U (U = 1 eV on Np)", "program": "dft", "known_error": "Our tests don't give its error for the magnetic order of a compound of Np or Pu, and it can choose the wrong order, or give one to a crystal that really has none."}, "notes": ["The moments are spins alone, and a site's is that within a sphere whose radius is about 0.4 of its atom's shortest bond.", "The values with spin–orbit coupling rest on a further run, with no atom moved and the spins started along c. All the others leave it out. A small change in an actinide's spin doesn't show that the coupling matters little.", "The moments on neptunium are the spins alone, without the orbital moment, which opposes the spin and is usually as large or larger. The real moments on neptunium, and their order, may be quite different, or they may vanish.", "This is the lowest state found from six collinear starts."], "caution": "Some of these results are doubtful; see the notes after them.", "structure": {"cell": {"a": 7.607, "c": 14.04}, "sites": [["K", "2b", 0, 0, 0], ["Np", "2c", "1/3", "2/3", 0.25], ["Sn", "2d", "2/3", "1/3", 0.25], ["Br", "12i", 0.0075, 0.3679, 0.1305]], "relaxed_in": "r²SCAN+U (U = 1 eV on Np)", "starting_structure": "a calculated one from the Alexandria database"}, "values": {"magnetic_order": "ferromagnetic", "kind_of_order_is_decided_in_this_method": false, "net_moment_μB_per_formula_unit": 4.0, "magnetisation_T": 0.13, "site_moments_μB": {"Np": 3.78}, "with_spin_orbit": {"sizes_of_spin_moments_μB": {"Np": 3.65}, "net_spin_moment_μB_per_formula_unit": 3.88}, "without_it_on_the_same_k_points": {"sizes_of_spin_moments_μB": {"Np": 3.78}, "net_spin_moment_μB_per_formula_unit": 4.0}}, "ground_state": {"method": "r²SCAN+U", "program": "dft", "energy_above_hull_meV_per_atom": 29}, "notes_on_the_results": {"notes": ["The magnetic order is undecided, since the lowest states are too close to rank with confidence. One of them has opposed spins and no net moment, and the values are for another. The spins lie 7.6 Å or more apart and hardly couple, so they would be paramagnetic at all but the lowest temperatures.", "The electrons with a U may settle in several states, and this is the lowest that a search found in this cell."]}}